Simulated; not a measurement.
{"material": "Zn₀.₁₈₇₅Cd₀.₈₁₂₅S/Al₀.₅₆₂₅Ga₀.₄₃₇₅As₀.₇₅P₀.₂₅ on Ge(110)", "family": "junctions between semiconductors of different families", "design": {"substrate": "Ge", "face": "110", "first": "Zn0.1875Cd0.8125S", "second": "Al0.5625Ga0.4375As0.75P0.25"}, "junction": "Zn₀.₁₈₇₅Cd₀.₈₁₂₅S/Al₀.₅₆₂₅Ga₀.₄₃₇₅As₀.₇₅P₀.₂₅ on Ge(110)", "substrate": "Ge", "face": "110", "method": "VASP. Each layer is strained to the substrate's lattice and relaxed in r²SCAN+rVV10. Its band edges are HSE06's, plus the shift that spin–orbit coupling gives the valence edge in r²SCAN. A superlattice of the two, relaxed in r²SCAN, lines them up. An alloy's conduction edge is the centre of its lowest unfolded valley. Its valence edge comes from the centre of its cell's three top levels, split again by the standard three-band formula, with its parents' calculated splitting under this strain and the cell's own strength of spin–orbit coupling.", "check_against_measurements": {"summary": "Against 14 measured junctions between families, the barrier for holes missed by 0.38 eV on average and by up to 0.75. Ten have germanium or its tin alloy as one side, six of them from one laboratory, and all ten steps came out too large in size. Only two join a III–V to a II–VI, and both came out about 0.2 eV too small. The other two, with silicon and copper chloride, came out 0.6 eV too small, and silicon-rich layers were left out of these rules after that was seen. Ten were measured on (001), where the offset depends on the interface's make-up, and all were calculated on (110). Barriers for electrons missed by 0.34 on average, their changes were no better than predicting none, and the gaps weren't scored.", "properties": {"barrier for holes": {"bar": "missed, with values 0.38 eV off on average against a bar of 0.34, though its error in a change is 0.17 where predicting no change has 0.49", "least_change_taken_as_resolved": "0.65 eV"}}, "failed": {"barrier for electrons": "an error in a change of 0.34 eV, against a bar of 0.17 and 0.33 for predicting no change"}}, "limits": "The atoms are at rest and the interfaces abrupt. Each layer is taken as coherent and uniform, whether or not it could be grown so. This method's gaps are mostly too small, by up to about 0.3 eV in cubic III–V compounds, 0.5 in cubic II–VI ones and 0.9 in ZnO, so it can close a narrow gap that is really open. Real interfaces between families mix and dope each other, which is left out. Against the centre of the top levels in cells of 256 atoms, in r²SCAN without spin–orbit coupling, an alloy's valence edge was mostly within 0.04 eV, but up to 0.12 too low in alloys of very unlike anions, whose highest, partly localised level lay up to 0.18 above it. The small cell also mixes the valleys, so the conduction edge can lie 0.3 eV above the cell's lowest level, and is then uncertain by about 0.1.", "definition": "A barrier is the step in energy that a carrier meets in passing from the first layer into the second, as the mean of the superlattice's two interfaces. For electrons it is the second layer's conduction edge less the first's, and for holes the first layer's valence edge less the second's.", "barriers_eV": {"HSE06": {"electrons": 0.837, "holes": -1.043}, "HSE06 with spin–orbit coupling": {"electrons": 0.837, "holes": -1.1}}, "alignment_as_calculated": "of type II, with electrons in the first layer and holes in the second, whose edges lie 1.13 eV apart", "first_layer": {"material": "Zn0.1875Cd0.8125S", "cell": "one special quasirandom structure of 32 atoms", "unstrained_a_by_Vegards_law_A": 5.771, "mean_strain_in_plane_percent": -2.1, "strain_along_growth_axis_percent": 2.18, "mean_tensile_stress_in_plane_GPa": -1.8, "mean_bond_lengths_A": {"Cd–S": 2.52, "Zn–S": 2.339}, "band_gap_eV": {"HSE06": 2.234, "HSE06 with spin–orbit coupling": 2.228}, "HSE06_valleys_above_conduction_edge_eV": {"Γ": [0.0], "L": [1.98, 1.98, 1.69, 1.69], "X": [2.12, 2.12, 1.86], "Δ": [2.22, 2.22, 1.99]}, "splitting_of_top_two_valence_bands_from_its_parents_under_this_strain_eV": 0.046, "small_cells_own_highest_level_above_the_valence_edge_eV": 0.008, "structure_before_relaxing": {"cell_A": [[7.99, 0.0, 0.0], [0.0, 11.3, 0.0], [0.0, 0.0, 8.266]], "symbols": ["Zn", "S", "Cd", "S", "Cd", "S", "Cd", "S", "Zn", "S", "Cd", "S", "Cd", "S", "Cd", "S", "Cd", "S", "Cd", "S", "Cd", "S", "Cd", "S", "Zn", "S", "Cd", "S", "Cd", "S", "Cd", "S"], "positions_A": [[0.0, 0.0, 1.033], [0.0, 1.412, 3.1], [1.998, 2.825, 3.1], [1.998, 4.238, 1.033], [0.0, 0.0, 5.166], [0.0, 1.412, 7.233], [1.998, 2.825, 7.233], [1.998, 4.238, 5.166], [0.0, 5.65, 1.033], [0.0, 7.062, 3.1], [1.998, 8.475, 3.1], [1.998, 9.888, 1.033], [0.0, 5.65, 5.166], [0.0, 7.062, 7.233], [1.998, 8.475, 7.233], [1.998, 9.888, 5.166], [3.995, 0.0, 1.033], [3.995, 1.412, 3.1], [5.993, 2.825, 3.1], [5.993, 4.238, 1.033], [3.995, 0.0, 5.166], [3.995, 1.412, 7.233], [5.993, 2.825, 7.233], [5.993, 4.238, 5.166], [3.995, 5.65, 1.033], [3.995, 7.062, 3.1], [5.993, 8.475, 3.1], [5.993, 9.888, 1.033], [3.995, 5.65, 5.166], [3.995, 7.062, 7.233], [5.993, 8.475, 7.233], [5.993, 9.888, 5.166]]}, "structure_after_relaxing": {"cell_A": [[7.99, 0.0, 0.0], [0.0, 11.3, 0.0], [0.0, 0.0, 8.339]], "symbols": ["Zn", "S", "Cd", "S", "Cd", "S", "Cd", "S", "Zn", "S", "Cd", "S", "Cd", "S", "Cd", "S", "Cd", "S", "Cd", "S", "Cd", "S", "Cd", "S", "Zn", "S", "Cd", "S", "Cd", "S", "Cd", "S"], "positions_A": [[0.0, 0.024, 1.043], [0.0, 1.307, 2.997], [1.963, 2.893, 3.054], [1.998, 4.417, 1.042], [0.0, 0.043, 5.213], [0.0, 1.307, 7.428], [1.963, 2.893, 7.369], [1.987, 4.184, 5.212], [-0.0, 5.657, 1.043], [-0.0, 6.923, 2.998], [1.982, 8.468, 3.06], [1.884, 9.967, 1.042], [0.0, 5.71, 5.212], [-0.0, 6.922, 7.426], [1.981, 8.468, 7.363], [1.992, 9.785, 5.212], [3.995, 0.03, 1.042], [3.995, 1.419, 3.126], [6.027, 2.893, 3.054], [5.992, 4.417, 1.042], [3.995, 0.016, 5.212], [3.995, 1.42, 7.298], [6.028, 2.893, 7.369], [6.004, 4.184, 5.212], [3.995, 5.668, 1.043], [3.995, 6.952, 2.996], [6.009, 8.468, 3.06], [6.107, 9.967, 1.042], [3.995, 5.699, 5.212], [3.995, 6.952, 7.429], [6.009, 8.468, 7.363], [5.999, 9.785, 5.212]]}}, "second_layer": {"material": "Al0.5625Ga0.4375As0.75P0.25", "cell": "one special quasirandom structure of 32 atoms", "unstrained_a_by_Vegards_law_A": 5.607, "mean_strain_in_plane_percent": 0.77, "strain_along_growth_axis_percent": -0.42, "mean_tensile_stress_in_plane_GPa": 1.3, "mean_bond_lengths_A": {"Al–As": 2.454, "Al–P": 2.386, "Ga–As": 2.452, "Ga–P": 2.396}, "band_gap_eV": {"HSE06": 2.027, "HSE06 with spin–orbit coupling": 1.965}, "HSE06_valleys_above_conduction_edge_eV": {"X": [0.0, 0.0, 0.0], "Δ": [0.08, 0.08, 0.09], "Γ": [0.26], "L": [0.3, 0.3, 0.41, 0.41]}, "splitting_of_top_two_valence_bands_from_its_parents_under_this_strain_eV": 0.063, "small_cells_own_highest_level_above_the_valence_edge_eV": 0.013, "structure_before_relaxing": {"cell_A": [[7.99, 0.0, 0.0], [0.0, 11.3, 0.0], [0.0, 0.0, 7.893]], "symbols": ["Al", "As", "Al", "As", "Ga", "P", "Ga", "P", "Al", "As", "Ga", "As", "Al", "As", "Ga", "As", "Ga", "As", "Al", "As", "Ga", "As", "Al", "P", "Al", "As", "Al", "As", "Ga", "As", "Al", "P"], "positions_A": [[0.0, 0.0, 0.987], [0.0, 1.412, 2.96], [1.998, 2.825, 2.96], [1.998, 4.238, 0.987], [0.0, 0.0, 4.933], [0.0, 1.412, 6.907], [1.998, 2.825, 6.907], [1.998, 4.238, 4.933], [0.0, 5.65, 0.987], [0.0, 7.062, 2.96], [1.998, 8.475, 2.96], [1.998, 9.888, 0.987], [0.0, 5.65, 4.933], [0.0, 7.062, 6.907], [1.998, 8.475, 6.907], [1.998, 9.888, 4.933], [3.995, 0.0, 0.987], [3.995, 1.412, 2.96], [5.993, 2.825, 2.96], [5.993, 4.238, 0.987], [3.995, 0.0, 4.933], [3.995, 1.412, 6.907], [5.993, 2.825, 6.907], [5.993, 4.238, 4.933], [3.995, 5.65, 0.987], [3.995, 7.062, 2.96], [5.993, 8.475, 2.96], [5.993, 9.888, 0.987], [3.995, 5.65, 4.933], [3.995, 7.062, 6.907], [5.993, 8.475, 6.907], [5.993, 9.888, 4.933]]}, "structure_after_relaxing": {"cell_A": [[7.99, 0.0, 0.0], [0.0, 11.3, 0.0], [0.0, 0.0, 7.896]], "symbols": ["Al", "As", "Al", "As", "Ga", "P", "Ga", "P", "Al", "As", "Ga", "As", "Al", "As", "Ga", "As", "Ga", "As", "Al", "As", "Ga", "As", "Al", "P", "Al", "As", "Al", "As", "Ga", "As", "Al", "P"], "positions_A": [[-0.004, 0.055, 0.942], [-0.005, 1.429, 2.98], [1.996, 2.841, 3.016], [1.989, 4.225, 0.982], [-0.038, 0.001, 4.975], [-0.009, 1.429, 6.885], [1.956, 2.806, 6.856], [1.991, 4.228, 4.943], [-0.006, 5.656, 0.985], [-0.011, 7.055, 2.985], [1.993, 8.466, 2.97], [1.987, 9.903, 0.98], [0.003, 5.575, 4.937], [-0.012, 7.057, 6.885], [1.999, 8.456, 6.9], [1.992, 9.902, 4.942], [3.993, 0.015, 0.985], [4.001, 1.429, 2.984], [5.994, 2.853, 3.009], [6.0, 4.225, 0.978], [4.037, -0.038, 4.938], [4.003, 1.43, 6.888], [6.036, 2.82, 6.86], [5.999, 4.232, 4.942], [3.999, 5.639, 0.979], [4.007, 7.055, 2.981], [6.0, 8.513, 3.014], [6.001, 9.903, 0.98], [3.99, 5.57, 4.945], [4.008, 7.057, 6.89], [5.993, 8.505, 6.857], [6.002, 9.908, 4.942]]}}, "superlattice_before_relaxing": {"cell_A": [[7.99, 0.0, 0.0], [0.0, 11.3, 0.0], [0.0, 0.0, 32.47]], "symbols": ["Zn", "S", "Cd", "S", "Cd", "S", "Cd", "S", "Zn", "S", "Cd", "S", "Cd", "S", "Cd", "S", "Cd", "S", "Cd", "S", "Cd", "S", "Cd", "S", "Zn", "S", "Cd", "S", "Cd", "S", "Cd", "S", "Zn", "S", "Cd", "S", "Cd", "S", "Cd", "S", "Zn", "S", "Cd", "S", "Cd", "S", "Cd", "S", "Cd", "S", "Cd", "S", "Cd", "S", "Cd", "S", "Zn", "S", "Cd", "S", "Cd", "S", "Cd", "S", "Al", "As", "Al", "As", "Ga", "P", "Ga", "P", "Al", "As", "Ga", "As", "Al", "As", "Ga", "As", "Ga", "As", "Al", "As", "Ga", "As", "Al", "P", "Al", "As", "Al", "As", "Ga", "As", "Al", "P", "Al", "As", "Al", "As", "Ga", "P", "Ga", "P", "Al", "As", "Ga", "As", "Al", "As", "Ga", "As", "Ga", "As", "Al", "As", "Ga", "As", "Al", "P", "Al", "As", "Al", "As", "Ga", "As", "Al", "P"], "positions_A": [[0.0, 0.024, 1.043], [0.0, 1.307, 2.997], [1.963, 2.893, 3.054], [1.998, 4.417, 1.042], [0.0, 0.043, 5.213], [0.0, 1.307, 7.428], [1.963, 2.893, 7.369], [1.987, 4.184, 5.212], [7.99, 5.657, 1.043], [0.0, 6.923, 2.998], [1.982, 8.468, 3.06], [1.884, 9.967, 1.042], [0.0, 5.71, 5.212], [0.0, 6.922, 7.426], [1.981, 8.468, 7.363], [1.992, 9.785, 5.212], [3.995, 0.03, 1.042], [3.995, 1.419, 3.126], [6.027, 2.893, 3.054], [5.992, 4.417, 1.042], [3.995, 0.016, 5.212], [3.995, 1.42, 7.298], [6.028, 2.893, 7.369], [6.004, 4.184, 5.212], [3.995, 5.668, 1.043], [3.995, 6.952, 2.996], [6.009, 8.468, 3.06], [6.107, 9.967, 1.042], [3.995, 5.699, 5.212], [3.995, 6.952, 7.429], [6.009, 8.468, 7.363], [5.999, 9.785, 5.212], [0.0, 0.024, 9.382], [0.0, 1.307, 11.336], [1.963, 2.893, 11.393], [1.998, 4.417, 9.382], [0.0, 0.043, 13.552], [0.0, 1.307, 15.767], [1.963, 2.893, 15.709], [1.987, 4.184, 13.551], [7.99, 5.657, 9.382], [0.0, 6.923, 11.337], [1.982, 8.468, 11.399], [1.884, 9.967, 9.381], [0.0, 5.71, 13.551], [0.0, 6.922, 15.766], [1.981, 8.468, 15.702], [1.992, 9.785, 13.551], [3.995, 0.03, 9.381], [3.995, 1.419, 11.465], [6.027, 2.893, 11.393], [5.992, 4.417, 9.382], [3.995, 0.016, 13.551], [3.995, 1.42, 15.637], [6.028, 2.893, 15.709], [6.004, 4.184, 13.551], [3.995, 5.668, 9.382], [3.995, 6.952, 11.335], [6.009, 8.468, 11.399], [6.107, 9.967, 9.381], [3.995, 5.699, 13.552], [3.995, 6.952, 15.768], [6.009, 8.468, 15.702], [5.999, 9.785, 13.551], [7.986, 0.055, 17.62], [7.985, 1.429, 19.658], [1.996, 2.841, 19.694], [1.989, 4.225, 17.66], [7.952, 0.001, 21.653], [7.982, 1.429, 23.564], [1.956, 2.806, 23.534], [1.991, 4.228, 21.621], [7.985, 5.656, 17.664], [7.979, 7.055, 19.663], [1.993, 8.466, 19.648], [1.987, 9.903, 17.658], [0.003, 5.575, 21.615], [7.978, 7.057, 23.564], [1.999, 8.456, 23.578], [1.992, 9.902, 21.62], [3.993, 0.015, 17.664], [4.001, 1.429, 19.662], [5.994, 2.853, 19.687], [6.0, 4.225, 17.657], [4.037, 11.262, 21.617], [4.003, 1.43, 23.567], [6.036, 2.82, 23.538], [5.999, 4.232, 21.621], [3.999, 5.639, 17.657], [4.007, 7.055, 19.659], [6.0, 8.513, 19.692], [6.001, 9.903, 17.659], [3.99, 5.57, 21.623], [4.008, 7.057, 23.569], [5.993, 8.505, 23.536], [6.002, 9.908, 21.621], [7.986, 0.055, 25.516], [7.985, 1.429, 27.554], [1.996, 2.841, 27.59], [1.989, 4.225, 25.556], [7.952, 0.001, 29.549], [7.982, 1.429, 31.46], [1.956, 2.806, 31.43], [1.991, 4.228, 29.517], [7.985, 5.656, 25.56], [7.979, 7.055, 27.559], [1.993, 8.466, 27.544], [1.987, 9.903, 25.554], [0.003, 5.575, 29.511], [7.978, 7.057, 31.459], [1.999, 8.456, 31.474], [1.992, 9.902, 29.516], [3.993, 0.015, 25.56], [4.001, 1.429, 27.558], [5.994, 2.853, 27.583], [6.0, 4.225, 25.553], [4.037, 11.262, 29.513], [4.003, 1.43, 31.462], [6.036, 2.82, 31.434], [5.999, 4.232, 29.517], [3.999, 5.639, 25.553], [4.007, 7.055, 27.555], [6.0, 8.513, 27.588], [6.001, 9.903, 25.555], [3.99, 5.57, 29.519], [4.008, 7.057, 31.465], [5.993, 8.505, 31.432], [6.002, 9.908, 29.517]]}, "superlattice_after_relaxing": {"cell_A": [[7.99, 0.0, 0.0], [0.0, 11.3, 0.0], [0.0, 0.0, 32.47]], "symbols": ["Zn", "S", "Cd", "S", "Cd", "S", "Cd", "S", "Zn", "S", "Cd", "S", "Cd", "S", "Cd", "S", "Cd", "S", "Cd", "S", "Cd", "S", "Cd", "S", "Zn", "S", "Cd", "S", "Cd", "S", "Cd", "S", "Zn", "S", "Cd", "S", "Cd", "S", "Cd", "S", "Zn", "S", "Cd", "S", "Cd", "S", "Cd", "S", "Cd", "S", "Cd", "S", "Cd", "S", "Cd", "S", "Zn", "S", "Cd", "S", "Cd", "S", "Cd", "S", "Al", "As", "Al", "As", "Ga", "P", "Ga", "P", "Al", "As", "Ga", "As", "Al", "As", "Ga", "As", "Ga", "As", "Al", "As", "Ga", "As", "Al", "P", "Al", "As", "Al", "As", "Ga", "As", "Al", "P", "Al", "As", "Al", "As", "Ga", "P", "Ga", "P", "Al", "As", "Ga", "As", "Al", "As", "Ga", "As", "Ga", "As", "Al", "As", "Ga", "As", "Al", "P", "Al", "As", "Al", "As", "Ga", "As", "Al", "P"], "positions_A": [[0.023, 0.041, 0.867], [0.007, 1.142, 2.944], [1.97, 2.735, 2.942], [1.991, 4.254, 0.893], [0.001, -0.125, 5.152], [-0.002, 1.14, 7.365], [1.963, 2.729, 7.291], [1.986, 4.009, 5.123], [8.01, 5.61, 0.937], [0.002, 6.753, 2.97], [1.979, 8.314, 2.962], [1.87, 9.842, 0.938], [0.001, 5.541, 5.181], [-0.003, 6.758, 7.389], [1.98, 8.306, 7.292], [1.991, 9.612, 5.133], [3.975, -0.019, 0.94], [3.994, 1.248, 3.115], [6.026, 2.718, 2.956], [6.006, 4.265, 0.912], [3.995, -0.156, 5.196], [3.994, 1.248, 7.28], [6.025, 2.729, 7.291], [6.004, 4.01, 5.123], [3.981, 5.6, 0.944], [3.994, 6.784, 2.966], [6.012, 8.307, 2.943], [6.122, 9.864, 0.913], [3.994, 5.527, 5.174], [3.995, 6.79, 7.38], [6.008, 8.31, 7.283], [6.0, 9.61, 5.115], [-0.004, -0.141, 9.321], [-0.002, 1.147, 11.274], [1.967, 2.73, 11.344], [1.997, 4.243, 9.321], [-0.001, -0.143, 13.474], [0.003, 1.197, 15.682], [2.007, 2.804, 15.768], [1.988, 3.99, 13.527], [7.987, 5.489, 9.343], [-0.002, 6.737, 11.312], [1.978, 8.292, 11.332], [1.882, 9.8, 9.319], [-0.001, 5.513, 13.53], [0.001, 6.881, 15.691], [2.006, 8.478, 15.734], [1.994, 9.621, 13.474], [3.994, -0.128, 9.377], [3.994, 1.248, 11.474], [6.021, 2.73, 11.341], [5.989, 4.242, 9.319], [3.995, -0.153, 13.574], [3.993, 1.206, 15.721], [5.984, 2.795, 15.76], [6.001, 3.989, 13.524], [3.993, 5.501, 9.328], [3.995, 6.776, 11.286], [6.01, 8.295, 11.34], [6.104, 9.796, 9.319], [3.995, 5.499, 13.488], [3.996, 6.863, 15.673], [5.986, 8.478, 15.757], [5.995, 9.617, 13.49], [7.989, 0.121, 17.71], [7.983, 1.592, 19.685], [1.993, 3.006, 19.774], [1.998, 4.402, 17.782], [7.948, 0.16, 21.695], [7.98, 1.587, 23.613], [1.953, 2.967, 23.599], [1.988, 4.386, 21.694], [7.988, 5.761, 17.684], [7.977, 7.205, 19.67], [1.991, 8.61, 19.739], [1.988, 10.035, 17.769], [0.002, 5.731, 21.64], [7.976, 7.211, 23.596], [1.998, 8.611, 23.648], [1.988, 10.059, 21.694], [3.994, 0.089, 17.776], [4.002, 1.603, 19.695], [5.998, 3.022, 19.761], [5.992, 4.401, 17.765], [4.034, 11.419, 21.652], [4.001, 1.59, 23.603], [6.035, 2.98, 23.605], [6.0, 4.39, 21.694], [3.997, 5.766, 17.684], [4.007, 7.213, 19.679], [5.999, 8.655, 19.793], [6.001, 10.038, 17.795], [3.99, 5.723, 21.653], [4.008, 7.211, 23.609], [5.994, 8.66, 23.608], [6.001, 10.065, 21.701], [7.986, 0.211, 25.566], [7.986, 1.58, 27.605], [2.0, 2.993, 27.638], [1.989, 4.386, 25.616], [7.945, 0.162, 29.612], [7.976, 1.562, 31.535], [1.942, 2.92, 31.398], [1.989, 4.402, 29.55], [7.984, 5.815, 25.599], [7.98, 7.224, 27.593], [1.996, 8.631, 27.612], [1.985, 10.06, 25.618], [-0.001, 5.738, 29.535], [7.968, 7.127, 31.528], [1.979, 8.501, 31.477], [1.992, 10.058, 29.6], [3.994, 0.166, 25.589], [4.001, 1.574, 27.585], [5.992, 3.002, 27.64], [6.0, 4.384, 25.617], [4.043, 11.428, 29.554], [4.015, 1.638, 31.456], [6.054, 2.978, 31.466], [6.006, 4.396, 29.563], [3.999, 5.798, 25.603], [4.008, 7.216, 27.606], [5.999, 8.673, 27.652], [6.003, 10.06, 25.62], [3.999, 5.744, 29.581], [4.02, 7.167, 31.574], [6.018, 8.593, 31.477], [6.002, 10.052, 29.597]]}, "run_times": ["r²SCAN+rVV10 relaxation of a strained layer in VASP, 2 runs (32 atoms): 1,142 to 1,454 s each on 16 vCPUs (AMD EPYC).", "r²SCAN and HSE06 levels of a strained layer in VASP, 2 runs (32 atoms): 1,297 to 1,382 s each on 16 vCPUs (AMD EPYC, Intel Xeon).", "r²SCAN levels of a strained layer, without and with spin–orbit coupling, in VASP, 2 runs (32 atoms): 499 to 623 s each on 16 vCPUs (AMD EPYC, Intel Xeon).", "r²SCAN relaxation of the superlattice in VASP (128 atoms): 2,493 s on 60 vCPUs (AMD EPYC)."]}